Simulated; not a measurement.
{"formula": "Fe2PtCu", "space_group": "Cmmm", "property": "magnetic ground state among collinear orders", "method": {"name": "r²SCAN", "program": "dft", "known_error": "On metals of V to Ni other than oxides and halides in our tests, it told rightly whether a magnet has a net moment or is an antiferromagnet in 82 of 96, made strong magnets' net moments 14% too large on average, and gave moments to 13 of 22 that have no magnetic order. Its competing phases and elements may have used any of our builds. Put on one zero, their energies agreed within 0.13 meV per atom in nine of ten, but about one magnetic run in fifty ended in another state."}, "notes": ["The moments are spins alone, and a site's is that within a sphere whose radius is about 0.4 of its atom's shortest bond.", "The values with spin–orbit coupling rest on a further run, with no atom moved and the spins started along c. All the others leave it out.", "Moments that are too large can reverse the polarisation's sign, as they do in iron.", "r²SCAN puts the magnetic metals Cr, Fe and Co too low in energy beside many of their compounds, so one that has been made can seem unstable, most of all where that element is among its competing phases.", "In our tests r²SCAN made most magnetic metals' net moments too large, a few by over half. A weak moment can be several times too large, and even a large one may not be real."], "caution": "Some of these results are doubtful; see the notes after them.", "structure": {"cell": {"a": 5.16, "b": 7.547, "c": 2.667}, "sites": [["Fe", "4e", 0.25, 0.25, 0], ["Pt", "2c", 0.5, 0, 0.5], ["Cu", "2d", 0, 0, 0.5]], "relaxed_in": "r²SCAN", "starting_structure": "a calculated one from the Alexandria database"}, "values": {"magnetic_order": "ferromagnetic", "kind_of_order_is_decided_in_this_method": true, "net_moment_μB_per_formula_unit": 6.41, "magnetisation_T": 1.44, "site_moments_μB": {"Fe": 3.11, "Pt": 0.38, "Cu": 0.07}, "spin_polarisation_at_fermi_level_percent": -46, "with_spin_orbit": {"sizes_of_spin_moments_μB": {"Fe": 3.1, "Pt": 0.38}, "net_spin_moment_μB_per_formula_unit": 6.4}, "without_it_on_the_same_k_points": {"sizes_of_spin_moments_μB": {"Fe": 3.11, "Pt": 0.38}, "net_spin_moment_μB_per_formula_unit": 6.41}, "list_of_orders": [{"order": "parallel spins", "energy_meV_per_magnetic_atom": 0}, {"order": "spins opposed in none of the Fe–Fe pairs at 2.58 Å, none at 2.67 Å and all at 3.77 Å", "energy_meV_per_magnetic_atom": 86}, {"order": "spins opposed in none of the Fe–Fe pairs at 2.58 Å, half at 2.67 Å and none at 3.77 Å", "energy_meV_per_magnetic_atom": 99}, {"order": "spins opposed in none of the Fe–Fe pairs at 2.58 Å, all at 2.67 Å and none at 3.77 Å", "energy_meV_per_magnetic_atom": 150}, {"order": "spins opposed in all of the Fe–Fe pairs at 2.58 Å, none at 2.67 Å and none at 3.77 Å", "energy_meV_per_magnetic_atom": 198}]}, "ground_state": {"method": "r²SCAN", "program": "dft", "energy_above_hull_meV_per_atom": 66}, "notes_on_the_results": {"notes": ["By their coarse meshes of k-points, the list's energies can be several meV off.", "The polarisation is averaged over about 0.1 eV, and is negative since it favours the minority spin.", "This is the lowest state found from 12 collinear starts. The list's distances and energies, per Fe, are from rougher runs with fewer k-points, on the structure relaxed from parallel spins. With the two compared states relaxed and with the full k-points, the best other state lies 83 meV per Fe higher. The list leaves out further states, from +220 up."]}}